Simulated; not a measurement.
{"subject": "A step of wet etching: the Si–N bond of Si(NH₂)₂F–NHSiH₃, attacked in water by HF, with 1 further water molecule", "context": "The cluster is a free molecule that stands for one site of silicon nitride, with no lattice to hold it. The etchant is met in dilute HF. Clusters and etchants are crossed systematically, so this needn't be a workable etch, and one step's rate isn't a film's etch rate.", "cluster_smiles": "N[Si:1](N)(F)[NH:2][SiH3]", "etchant_smiles": "[FH:3]", "numbered_atoms": "1 is the centre, 2 leaves it, and 3 or an atom like it attacks. Protons on N, O, S and halogens are free to move, so the names are of the starting forms.", "total_charge": 0, "method": {"search": "A learned potential (OrbMol-v2), with a correction for the solvent that we fitted to DFT, searched at random for the complexes, intermediates and saddles, with protons passing directly or by way of the other molecules. It kept only paths on which the named etchant breaks the named bond, though a water may bind the centre too, and which leave the cluster's other bonds whole. So an attack by another of the molecules, on another bond or on a capping group may be faster. Most of that search ran on a quicker network that we taught to copy the potential, which then refined the lowest. All structures are closed shells, so no path by way of radicals, or of the solid's own electrons and holes, was searched.", "structures_and_vibrations": "B3LYP-D4 in PySCF, in a C-PCM continuum of water with SMD's radii (but at least 2 Å for metals), then converged the lowest candidates, followed each saddle downhill to both its ends by relaxations in short steps, and gave the vibrations, by differences of its forces. Its basis is def2-SVP on H to F, and def2-TZVP on heavier atoms without the main groups' f functions, with diffuse functions on N, chalcogens and halogens. Every structure, vibration and energy here is from DFT or beyond. ", "energies": "Final energies are single points by PySCF, in the def2-TZVPD basis with density fitting, in SMD's continuum of water at 25 °C, with SMD18's radii for Br and I and at least 2 Å for each metal. Elements past Kr have def2's scalar-relativistic core potentials, and there is no other relativity, no spin–orbit coupling and no counterpoise correction. The second continuum is C-PCM, with 1.2 times the van der Waals radii (1.32 Å for H, and at least 2.4 Å for metals) and no surface tensions. The values in a vacuum are on the same structures. There most ions with two or more negative charges don't bind their last electrons, which only the basis holds in. CCSD(T) is a composite estimate of its basis limit in a vacuum, with ωB97M-V's solvation energy added: Hartree–Fock in quadruple zeta, MP2's correlation extrapolated from triple and quadruple zeta (both by PySCF), and Psi4's DLPNO-CCSD(T) less its local MP2 in triple zeta, with its normal cut-offs, but for a tight one on pairs and looser ones on triples. The bases are jun-cc-pV(n+d)Z for H, B to F and Al to Cl, cc-pwCVnZ for the d block, and aug-cc-pwCVnZ less its highest diffuse shell for the heavier p block, with core potentials from Cu on. The d block's outer cores and the heavier p block's d shells are correlated, and other cores are frozen. On 14 small reactions of ours, the local approximation was 0.014 eV (0.6% of their mean size) from canonical CCSD(T) on average, and at most 0.04 eV (3%), and bound every complex a little too weakly.", "charges_and_bond_orders": "Charges, Wiberg's bond orders (both in intrinsic atomic orbitals) and frontier levels are ωB97M-V's in SMD. Atoms are numbered by their lines in that point's own structure, and angles are in degrees.", "free_energies": "A free energy adds to each method's energy the zero-point and thermal terms of a rigid rotor and harmonic oscillator, with Grimme's free-rotor entropy for soft modes, at 1 mol/L. Each state is the lowest arrangement that was found for it, with no symmetry number or entropy of conformers, so values are for one bond. Changes of conformer and of hydrogen bonds, the moves of protons away from an intermediate's centre or within the reactants' and products' complexes, and a metal's uptake of water are all taken to be fast.", "barriers_and_rates": "The barrier is the largest rise in free energy along the path, from the separate reactants, their complex, or any intermediate that is reached before that rise's top. B3LYP-D4, with estimated thermal terms, judges which minima off the path are so reached. But where such a minimum seemed deep enough to raise the barrier, and its way in lay within about 30 kJ/mol of that top, ωB97M-V at 25 °C settles it for all methods. Every method's barrier is along the path that is lowest by ωB97M-V, which needn't be its own lowest. Rates are Eyring's, with no tunnelling or recrossing. The continuum is that of pure water at 25 °C at every temperature, which is a rough stand-in for a hot or concentrated bath, and its own entropy is counted in the energy. Bringing molecules together costs a gas's entropy here, so a barrier from the separate reactants probably grows too fast with temperature, by roughly 15 kJ/mol in 100 K, and these rates give no reliable activation energy."}, "known_errors": "These calculations missed their check against measurements, in every method. On 31 measured rates of molecules in water, ωB97M-V's barriers are 13 kJ/mol (17%) off on average, which is over a hundredfold in rate. It orders 49 of 53 clearly different pairs of molecules' rates rightly, but its differences are about as far off as the measured ones are large. Against 19 etch rates of Si, Ge and their compounds, each taken as one site's barrier, it's 27 kJ/mol (30%) off, and orders only 16 of 21 clear pairs rightly, so it doesn't predict selectivities. Its 22 activation energies are 30 kJ/mol (51%) too low on average. No molecule tested an oxidation, fluoride's attack on Si, or any bond of Si or Ge but Si–O, and nothing tested HfO₂, ZrO₂, a low-k film or any III–V compound but AlN. For Si–N bonds, ωB97M-V's barriers are 38 kJ/mol (40%) too low on average against six etch rates of silicon nitride, and they wrongly make it faster than silica in dilute HF. In our own tests, three new searches in place of the one, with an earlier and less thorough way of following them up, moved 102 barriers by 4 kJ/mol (6%) on average, 13 of them by over 10, and by at most 26. Converging and vibrating the structures again in a triple-zeta basis on every atom moved 21 smaller cases' barriers by 1.2 kJ/mol (1.4%) on average, and by at most 4. The forces leave out the grid's response. Adding it, on a finer grid, moved 34 structures' free energies by 0.3 kJ/mol on average (0.4% of a typical barrier), and by at most 3.", "separate_reactants": {"about": "The zero of every level is the cluster alone at 1 mol/L, and the etchant together with its waters at 1 mol/L, each in the continuum.", "cluster": {"centre": "Si2", "centre's_charge": 1.85, "centre's_neighbours": [{"atoms": "Si2–N5", "group": "NH(Si), which leaves", "length_ang": 1.715, "bond_order": 0.76, "charge": -1.21, "hydrogen_bonds_accepted": 0}, {"atoms": "Si2–N1", "group": "NH₂", "length_ang": 1.704, "bond_order": 0.82, "charge": -1.06, "hydrogen_bonds_accepted": 0, "angle_from_the_leaving_atom": 121}, {"atoms": "Si2–N3", "group": "NH₂", "length_ang": 1.691, "bond_order": 0.86, "charge": -1.05, "hydrogen_bonds_accepted": 0, "angle_from_the_leaving_atom": 106}, {"atoms": "Si2–F4", "group": "F", "length_ang": 1.635, "bond_order": 0.59, "charge": -0.6, "hydrogen_bonds_accepted": 0, "angle_from_the_leaving_atom": 104}], "highest_filled_eV": -9.524, "lowest_empty_eV": 0.815}, "etchant_with_its_waters": {"molecules": "HF + H₂O", "highest_filled_eV": -12.33}}, "mechanism": "associative: the centre takes a new group, and the bond breaks afterwards", "lowest_path_found": [{"point": "the reactants' complex", "molecules": "Si₂H₉N₃F⁺ + F⁻ + H₂O", "free_energy_at_25_C_kJ_per_mol": {"ωB97M-V": 21.1, "PBE0-D3(BJ)": 12.9, "r²SCAN-D4": 9.8, "LC-ωPBE-D3(BJ)": 17.1, "CCSD(T)": 26.3, "ωB97M-V in C-PCM": 25.0}, "energy_without_thermal_terms_by_ωB97M-V_kJ_per_mol": -29.0, "centre": "Si2", "centre's_charge": 1.89, "centre's_neighbours": [{"atoms": "Si2–N5", "group": "NH(Si), which leaves", "length_ang": 1.679, "bond_order": 0.87, "charge": -1.21, "hydrogen_bonds_accepted": 0}, {"atoms": "Si2–N1", "group": "NH₃", "length_ang": 1.804, "bond_order": 0.59, "charge": -0.85, "hydrogen_bonds_accepted": 0, "angle_from_the_leaving_atom": 107}, {"atoms": "Si2–N3", "group": "NH₂", "length_ang": 1.678, "bond_order": 0.89, "charge": -1.05, "hydrogen_bonds_accepted": 0, "angle_from_the_leaving_atom": 112}, {"atoms": "Si2–F4", "group": "F", "length_ang": 1.615, "bond_order": 0.62, "charge": -0.58, "hydrogen_bonds_accepted": 0, "angle_from_the_leaving_atom": 116}]}, {"point": "saddle 1", "what": "Between the two ends of its descents, Si2–F7 forms.", "unstable_mode_per_cm": "90i", "that_mode_mostly_changes": ["Si2–F7"], "free_energy_at_25_C_kJ_per_mol": {"ωB97M-V": 31.4, "PBE0-D3(BJ)": 32.0, "r²SCAN-D4": 25.1, "LC-ωPBE-D3(BJ)": 30.7, "CCSD(T)": 37.3, "ωB97M-V in C-PCM": 38.8}, "energy_without_thermal_terms_by_ωB97M-V_kJ_per_mol": -18.4, "centre": "Si2", "centre's_charge": 1.91, "centre's_neighbours": [{"atoms": "Si2–N5", "group": "NH(Si), which leaves", "length_ang": 1.688, "bond_order": 0.82, "charge": -1.2, "hydrogen_bonds_accepted": 0}, {"atoms": "Si2–N1", "group": "NH₂", "length_ang": 1.678, "bond_order": 0.88, "charge": -1.06, "hydrogen_bonds_accepted": 0, "angle_from_the_leaving_atom": 122}, {"atoms": "Si2–N3", "group": "NH₃", "length_ang": 1.818, "bond_order": 0.55, "charge": -0.82, "hydrogen_bonds_accepted": 0, "angle_from_the_leaving_atom": 109}, {"atoms": "Si2–F4", "group": "F", "length_ang": 1.614, "bond_order": 0.64, "charge": -0.58, "hydrogen_bonds_accepted": 0, "angle_from_the_leaving_atom": 107}, {"atoms": "Si2–F7", "group": "F", "length_ang": 2.788, "bond_order": 0.05, "charge": -0.74, "hydrogen_bonds_accepted": 2, "angle_from_the_leaving_atom": 82}]}, {"point": "intermediate 1", "what": "an adduct", "molecules": "Si₂H₉N₃F₂ + H₂O", "free_energy_at_25_C_kJ_per_mol": {"ωB97M-V": -55.2, "PBE0-D3(BJ)": -52.8, "r²SCAN-D4": -61.0, "LC-ωPBE-D3(BJ)": -54.5, "CCSD(T)": -54.8, "ωB97M-V in C-PCM": -48.7}, "energy_without_thermal_terms_by_ωB97M-V_kJ_per_mol": -117.1, "centre": "Si2", "centre's_charge": 1.87, "centre's_neighbours": [{"atoms": "Si2–N5", "group": "NH(Si), which leaves", "length_ang": 1.724, "bond_order": 0.77, "charge": -1.19, "hydrogen_bonds_accepted": 0}, {"atoms": "Si2–N1", "group": "NH₃", "length_ang": 1.995, "bond_order": 0.42, "charge": -0.77, "hydrogen_bonds_accepted": 0, "angle_from_the_leaving_atom": 90}, {"atoms": "Si2–N3", "group": "NH₂", "length_ang": 1.732, "bond_order": 0.77, "charge": -1.02, "hydrogen_bonds_accepted": 1, "angle_from_the_leaving_atom": 124}, {"atoms": "Si2–F4", "group": "F", "length_ang": 1.65, "bond_order": 0.57, "charge": -0.61, "hydrogen_bonds_accepted": 0, "angle_from_the_leaving_atom": 117}, {"atoms": "Si2–F7", "group": "F", "length_ang": 1.702, "bond_order": 0.5, "charge": -0.63, "hydrogen_bonds_accepted": 0, "angle_from_the_leaving_atom": 92}], "imaginary_modes_counted_as_real_per_cm": ["24i"]}, {"point": "saddle 2", "what": "Between the two ends of its descents, H17 moves from N1 to O8 and H19 moves from O8 to N5.", "unstable_mode_per_cm": "617i", "that_mode_mostly_changes": ["O8–H17", "N1–H17"], "free_energy_at_25_C_kJ_per_mol": {"ωB97M-V": 29.4, "PBE0-D3(BJ)": 21.7, "r²SCAN-D4": 9.3, "LC-ωPBE-D3(BJ)": 24.8, "CCSD(T)": 35.1, "ωB97M-V in C-PCM": 35.3}, "energy_without_thermal_terms_by_ωB97M-V_kJ_per_mol": -26.8, "centre": "Si2", "centre's_charge": 1.88, "centre's_neighbours": [{"atoms": "Si2–N5", "group": "NH₂(Si), which leaves", "length_ang": 1.851, "bond_order": 0.54, "charge": -1.0, "hydrogen_bonds_accepted": 0}, {"atoms": "Si2–N1", "group": "NH₃", "length_ang": 1.821, "bond_order": 0.59, "charge": -0.85, "hydrogen_bonds_accepted": 0, "angle_from_the_leaving_atom": 105}, {"atoms": "Si2–N3", "group": "NH₂", "length_ang": 1.693, "bond_order": 0.9, "charge": -1.02, "hydrogen_bonds_accepted": 0, "angle_from_the_leaving_atom": 126}, {"atoms": "Si2–F4", "group": "F", "length_ang": 1.701, "bond_order": 0.5, "charge": -0.65, "hydrogen_bonds_accepted": 0, "angle_from_the_leaving_atom": 89}, {"atoms": "Si2–F7", "group": "F", "length_ang": 1.714, "bond_order": 0.47, "charge": -0.65, "hydrogen_bonds_accepted": 0, "angle_from_the_leaving_atom": 87}], "other_changing_bonds": [{"atoms": "N1–H17", "length_ang": 1.18, "bond_order": 0.56}, {"atoms": "N5–H19", "length_ang": 1.125, "bond_order": 0.63}, {"atoms": "O8–H17", "length_ang": 1.38, "bond_order": 0.3}, {"atoms": "O8–H19", "length_ang": 1.507, "bond_order": 0.22}]}, {"point": "intermediate 2", "what": "an adduct", "molecules": "Si₂H₉N₃F₂ + H₂O", "free_energy_at_25_C_kJ_per_mol": {"ωB97M-V": -19.6, "PBE0-D3(BJ)": -16.0, "r²SCAN-D4": -23.3, "LC-ωPBE-D3(BJ)": -18.1, "CCSD(T)": -18.3, "ωB97M-V in C-PCM": -11.9}, "energy_without_thermal_terms_by_ωB97M-V_kJ_per_mol": -78.5, "centre": "Si2", "centre's_charge": 1.86, "centre's_neighbours": [{"atoms": "Si2–N5", "group": "NH₂(Si), which leaves", "length_ang": 2.058, "bond_order": 0.38, "charge": -0.94, "hydrogen_bonds_accepted": 0}, {"atoms": "Si2–N1", "group": "NH₂", "length_ang": 1.737, "bond_order": 0.76, "charge": -1.02, "hydrogen_bonds_accepted": 1, "angle_from_the_leaving_atom": 88}, {"atoms": "Si2–N3", "group": "NH₂", "length_ang": 1.705, "bond_order": 0.84, "charge": -1.04, "hydrogen_bonds_accepted": 0, "angle_from_the_leaving_atom": 89}, {"atoms": "Si2–F4", "group": "F", "length_ang": 1.689, "bond_order": 0.52, "charge": -0.64, "hydrogen_bonds_accepted": 0, "angle_from_the_leaving_atom": 175}, {"atoms": "Si2–F7", "group": "F", "length_ang": 1.655, "bond_order": 0.55, "charge": -0.6, "hydrogen_bonds_accepted": 0, "angle_from_the_leaving_atom": 84}]}, {"point": "saddle 3", "what": "Between the two ends of its descents, Si2–N5 breaks.", "unstable_mode_per_cm": "66i", "that_mode_mostly_changes": ["Si2–N5"], "free_energy_at_25_C_kJ_per_mol": {"ωB97M-V": -17.7, "PBE0-D3(BJ)": -13.8, "r²SCAN-D4": -20.8, "LC-ωPBE-D3(BJ)": -12.5, "CCSD(T)": -15.8, "ωB97M-V in C-PCM": -12.7}, "energy_without_thermal_terms_by_ωB97M-V_kJ_per_mol": -61.0, "centre": "Si2", "centre's_charge": 1.96, "centre's_neighbours": [{"atoms": "Si2–N5", "group": "NH₂(Si), which leaves", "length_ang": 3.119, "bond_order": 0.05, "charge": -1.03, "hydrogen_bonds_accepted": 0}, {"atoms": "Si2–N1", "group": "NH₂", "length_ang": 1.704, "bond_order": 0.8, "charge": -1.03, "hydrogen_bonds_accepted": 1, "angle_from_the_leaving_atom": 76}, {"atoms": "Si2–N3", "group": "NH₂", "length_ang": 1.684, "bond_order": 0.85, "charge": -1.06, "hydrogen_bonds_accepted": 0, "angle_from_the_leaving_atom": 78}, {"atoms": "Si2–F4", "group": "F", "length_ang": 1.618, "bond_order": 0.61, "charge": -0.59, "hydrogen_bonds_accepted": 0, "angle_from_the_leaving_atom": 175}, {"atoms": "Si2–F7", "group": "F", "length_ang": 1.612, "bond_order": 0.62, "charge": -0.58, "hydrogen_bonds_accepted": 0, "angle_from_the_leaving_atom": 73}]}, {"point": "the products' complex", "molecules": "SiH₆N₂OF₂ + SiH₅N", "free_energy_at_25_C_kJ_per_mol": {"ωB97M-V": -80.8, "PBE0-D3(BJ)": -75.8, "r²SCAN-D4": -89.1, "LC-ωPBE-D3(BJ)": -76.7, "CCSD(T)": -80.1, "ωB97M-V in C-PCM": -79.1}, "energy_without_thermal_terms_by_ωB97M-V_kJ_per_mol": -143.0, "centre": "Si2", "centre's_charge": 1.9, "centre's_neighbours": [{"atoms": "Si2–N5", "group": "NH₂(Si), which leaves", "length_ang": 3.893, "bond_order": 0, "charge": -1.01, "hydrogen_bonds_accepted": 1}, {"atoms": "Si2–N1", "group": "NH₃", "length_ang": 1.989, "bond_order": 0.41, "charge": -0.77, "hydrogen_bonds_accepted": 0}, {"atoms": "Si2–N3", "group": "NH₂", "length_ang": 1.707, "bond_order": 0.82, "charge": -1.06, "hydrogen_bonds_accepted": 0}, {"atoms": "Si2–F4", "group": "F", "length_ang": 1.654, "bond_order": 0.56, "charge": -0.62, "hydrogen_bonds_accepted": 0}, {"atoms": "Si2–F7", "group": "F", "length_ang": 1.696, "bond_order": 0.51, "charge": -0.65, "hydrogen_bonds_accepted": 0}, {"atoms": "Si2–O8", "group": "OH", "length_ang": 1.656, "bond_order": 0.73, "charge": -0.95, "hydrogen_bonds_accepted": 0}]}], "another_path": {"mechanism": "associative: the centre takes a new group, and the bond breaks afterwards", "points": ["the reactants' complex", {"point": "saddle 4", "what": "Between the two ends of its descents, Si2–O8 forms and H19 moves from O8 to F7.", "unstable_mode_per_cm": "56i", "that_mode_mostly_changes": ["Si2–O8"], "free_energy_at_25_C_kJ_per_mol": {"ωB97M-V": 37.0, "PBE0-D3(BJ)": 34.6, "r²SCAN-D4": 28.5, "LC-ωPBE-D3(BJ)": 35.6, "CCSD(T)": 44.2, "ωB97M-V in C-PCM": 40.1}, "energy_without_thermal_terms_by_ωB97M-V_kJ_per_mol": -16.7, "centre": "Si2", "centre's_charge": 1.88, "centre's_neighbours": [{"atoms": "Si2–N5", "group": "NH(Si), which leaves", "length_ang": 1.692, "bond_order": 0.82, "charge": -1.2, "hydrogen_bonds_accepted": 0}, {"atoms": "Si2–N1", "group": "NH₃", "length_ang": 1.818, "bond_order": 0.57, "charge": -0.83, "hydrogen_bonds_accepted": 0, "angle_from_the_leaving_atom": 109}, {"atoms": "Si2–N3", "group": "NH₂", "length_ang": 1.679, "bond_order": 0.89, "charge": -1.05, "hydrogen_bonds_accepted": 0, "angle_from_the_leaving_atom": 126}, {"atoms": "Si2–F4", "group": "F", "length_ang": 1.626, "bond_order": 0.61, "charge": -0.59, "hydrogen_bonds_accepted": 0, "angle_from_the_leaving_atom": 104}, {"atoms": "Si2–O8", "group": "OH₂", "length_ang": 2.787, "bond_order": 0.08, "charge": -0.82, "hydrogen_bonds_accepted": 0, "angle_from_the_leaving_atom": 74}]}, {"point": "intermediate 3", "what": "an adduct", "molecules": "Si₂H₁₀N₃OF + HF", "free_energy_at_25_C_kJ_per_mol": {"ωB97M-V": -32.3, "PBE0-D3(BJ)": -35.9, "r²SCAN-D4": -43.7, "LC-ωPBE-D3(BJ)": -37.3, "CCSD(T)": -28.0, "ωB97M-V in C-PCM": -29.3}, "energy_without_thermal_terms_by_ωB97M-V_kJ_per_mol": -95.1, "centre": "Si2", "centre's_charge": 1.83, "centre's_neighbours": [{"atoms": "Si2–N5", "group": "NH(Si), which leaves", "length_ang": 1.725, "bond_order": 0.78, "charge": -1.19, "hydrogen_bonds_accepted": 0}, {"atoms": "Si2–N1", "group": "NH₃", "length_ang": 1.988, "bond_order": 0.42, "charge": -0.77, "hydrogen_bonds_accepted": 0, "angle_from_the_leaving_atom": 91}, {"atoms": "Si2–N3", "group": "NH₂", "length_ang": 1.786, "bond_order": 0.65, "charge": -0.94, "hydrogen_bonds_accepted": 1, "angle_from_the_leaving_atom": 122}, {"atoms": "Si2–F4", "group": "F", "length_ang": 1.714, "bond_order": 0.49, "charge": -0.64, "hydrogen_bonds_accepted": 0, "angle_from_the_leaving_atom": 92}, {"atoms": "Si2–O8", "group": "OH", "length_ang": 1.673, "bond_order": 0.71, "charge": -0.92, "hydrogen_bonds_accepted": 0, "angle_from_the_leaving_atom": 123}]}, {"point": "saddle 5", "what": "Between the two ends of its descents, H18 moves from F7 to N3.", "unstable_mode_per_cm": "40i", "that_mode_mostly_changes": ["F7–H18", "N3–H18"], "free_energy_at_25_C_kJ_per_mol": {"ωB97M-V": -25.5, "PBE0-D3(BJ)": -29.2, "r²SCAN-D4": -37.3, "LC-ωPBE-D3(BJ)": -32.6, "CCSD(T)": -19.2, "ωB97M-V in C-PCM": -20.4}, "energy_without_thermal_terms_by_ωB97M-V_kJ_per_mol": -92.3, "centre": "Si2", "centre's_charge": 1.85, "centre's_neighbours": [{"atoms": "Si2–N5", "group": "NH(Si), which leaves", "length_ang": 1.718, "bond_order": 0.8, "charge": -1.18, "hydrogen_bonds_accepted": 0}, {"atoms": "Si2–N1", "group": "NH₃", "length_ang": 1.979, "bond_order": 0.43, "charge": -0.77, "hydrogen_bonds_accepted": 0, "angle_from_the_leaving_atom": 91}, {"atoms": "Si2–N3", "group": "NH₃", "length_ang": 1.819, "bond_order": 0.59, "charge": -0.87, "hydrogen_bonds_accepted": 0, "angle_from_the_leaving_atom": 118}, {"atoms": "Si2–F4", "group": "F", "length_ang": 1.707, "bond_order": 0.5, "charge": -0.63, "hydrogen_bonds_accepted": 0, "angle_from_the_leaving_atom": 92}, {"atoms": "Si2–O8", "group": "OH", "length_ang": 1.666, "bond_order": 0.73, "charge": -0.91, "hydrogen_bonds_accepted": 0, "angle_from_the_leaving_atom": 125}], "other_changing_bonds": [{"atoms": "N3–H18", "length_ang": 1.181, "bond_order": 0.55}, {"atoms": "F7–H18", "length_ang": 1.27, "bond_order": 0.3}]}, {"point": "intermediate 4", "what": "an adduct", "molecules": "Si₂H₁₁N₃OF⁺ + F⁻", "free_energy_at_25_C_kJ_per_mol": {"ωB97M-V": -28.8, "PBE0-D3(BJ)": -31.9, "r²SCAN-D4": -39.9, "LC-ωPBE-D3(BJ)": -34.4, "CCSD(T)": -24.4, "ωB97M-V in C-PCM": -22.2}, "energy_without_thermal_terms_by_ωB97M-V_kJ_per_mol": -100.4, "centre": "Si2", "centre's_charge": 1.85, "centre's_neighbours": [{"atoms": "Si2–N5", "group": "NH(Si), which leaves", "length_ang": 1.721, "bond_order": 0.78, "charge": -1.2, "hydrogen_bonds_accepted": 0}, {"atoms": "Si2–N1", "group": "NH₃", "length_ang": 1.966, "bond_order": 0.44, "charge": -0.76, "hydrogen_bonds_accepted": 0, "angle_from_the_leaving_atom": 93}, {"atoms": "Si2–N3", "group": "NH₃", "length_ang": 1.954, "bond_order": 0.47, "charge": -0.78, "hydrogen_bonds_accepted": 0, "angle_from_the_leaving_atom": 93}, {"atoms": "Si2–F4", "group": "F", "length_ang": 1.648, "bond_order": 0.57, "charge": -0.61, "hydrogen_bonds_accepted": 0, "angle_from_the_leaving_atom": 118}, {"atoms": "Si2–O8", "group": "OH", "length_ang": 1.638, "bond_order": 0.79, "charge": -0.97, "hydrogen_bonds_accepted": 0, "angle_from_the_leaving_atom": 124}]}, {"point": "saddle 6", "what": "Between the two ends of its descents, Si2–F7 forms.", "unstable_mode_per_cm": "124i", "that_mode_mostly_changes": ["Si2–F7"], "free_energy_at_25_C_kJ_per_mol": {"ωB97M-V": 7.2, "PBE0-D3(BJ)": 10.6, "r²SCAN-D4": 0.4, "LC-ωPBE-D3(BJ)": 5.0, "CCSD(T)": 14.7, "ωB97M-V in C-PCM": 10.3}, "energy_without_thermal_terms_by_ωB97M-V_kJ_per_mol": -65.3, "centre": "Si2", "centre's_charge": 1.87, "centre's_neighbours": [{"atoms": "Si2–N5", "group": "NH(Si), which leaves", "length_ang": 1.712, "bond_order": 0.79, "charge": -1.19, "hydrogen_bonds_accepted": 0}, {"atoms": "Si2–N1", "group": "NH₃", "length_ang": 1.893, "bond_order": 0.5, "charge": -0.78, "hydrogen_bonds_accepted": 0, "angle_from_the_leaving_atom": 114}, {"atoms": "Si2–N3", "group": "NH₃", "length_ang": 1.893, "bond_order": 0.5, "charge": -0.78, "hydrogen_bonds_accepted": 0, "angle_from_the_leaving_atom": 114}, {"atoms": "Si2–F4", "group": "F", "length_ang": 1.698, "bond_order": 0.51, "charge": -0.64, "hydrogen_bonds_accepted": 0, "angle_from_the_leaving_atom": 97}, {"atoms": "Si2–F7", "group": "F", "length_ang": 2.717, "bond_order": 0.07, "charge": -0.83, "hydrogen_bonds_accepted": 2, "angle_from_the_leaving_atom": 174}, {"atoms": "Si2–O8", "group": "OH", "length_ang": 1.705, "bond_order": 0.63, "charge": -0.94, "hydrogen_bonds_accepted": 0, "angle_from_the_leaving_atom": 96}]}, {"point": "intermediate 5", "what": "an adduct", "molecules": "Si₂H₁₁N₃OF₂", "free_energy_at_25_C_kJ_per_mol": {"ωB97M-V": -84.3, "PBE0-D3(BJ)": -76.5, "r²SCAN-D4": -89.5, "LC-ωPBE-D3(BJ)": -83.5, "CCSD(T)": -80.6, "ωB97M-V in C-PCM": -81.7}, "energy_without_thermal_terms_by_ωB97M-V_kJ_per_mol": -153.7, "centre": "Si2", "centre's_charge": 1.85, "centre's_neighbours": [{"atoms": "Si2–N5", "group": "NH(Si), which leaves", "length_ang": 1.786, "bond_order": 0.64, "charge": -1.21, "hydrogen_bonds_accepted": 0}, {"atoms": "Si2–N1", "group": "NH₃", "length_ang": 1.968, "bond_order": 0.43, "charge": -0.75, "hydrogen_bonds_accepted": 0, "angle_from_the_leaving_atom": 93}, {"atoms": "Si2–N3", "group": "NH₃", "length_ang": 1.969, "bond_order": 0.43, "charge": -0.75, "hydrogen_bonds_accepted": 0, "angle_from_the_leaving_atom": 93}, {"atoms": "Si2–F4", "group": "F", "length_ang": 1.719, "bond_order": 0.49, "charge": -0.66, "hydrogen_bonds_accepted": 0, "angle_from_the_leaving_atom": 91}, {"atoms": "Si2–F7", "group": "F", "length_ang": 1.734, "bond_order": 0.48, "charge": -0.66, "hydrogen_bonds_accepted": 0, "angle_from_the_leaving_atom": 179}, {"atoms": "Si2–O8", "group": "OH", "length_ang": 1.733, "bond_order": 0.59, "charge": -0.95, "hydrogen_bonds_accepted": 0, "angle_from_the_leaving_atom": 90}]}, {"point": "saddle 7", "what": "Between the two ends of its descents, H17 moves from N1 to N5.", "unstable_mode_per_cm": "1495i", "that_mode_mostly_changes": ["N1–H17", "N5–H17"], "free_energy_at_25_C_kJ_per_mol": {"ωB97M-V": 13.9, "PBE0-D3(BJ)": 11.4, "r²SCAN-D4": -3.9, "LC-ωPBE-D3(BJ)": 12.0, "CCSD(T)": 20.5, "ωB97M-V in C-PCM": 18.4}, "energy_without_thermal_terms_by_ωB97M-V_kJ_per_mol": -48.9, "centre": "Si2", "centre's_charge": 1.86, "centre's_neighbours": [{"atoms": "Si2–N5", "group": "NH₂(Si), which leaves", "length_ang": 1.973, "bond_order": 0.44, "charge": -1.09, "hydrogen_bonds_accepted": 0}, {"atoms": "Si2–N1", "group": "NH₂", "length_ang": 1.873, "bond_order": 0.53, "charge": -0.94, "hydrogen_bonds_accepted": 1, "angle_from_the_leaving_atom": 78}, {"atoms": "Si2–N3", "group": "NH₃", "length_ang": 1.959, "bond_order": 0.44, "charge": -0.76, "hydrogen_bonds_accepted": 0, "angle_from_the_leaving_atom": 90}, {"atoms": "Si2–F4", "group": "F", "length_ang": 1.7, "bond_order": 0.49, "charge": -0.64, "hydrogen_bonds_accepted": 0, "angle_from_the_leaving_atom": 87}, {"atoms": "Si2–F7", "group": "F", "length_ang": 1.706, "bond_order": 0.49, "charge": -0.65, "hydrogen_bonds_accepted": 0, "angle_from_the_leaving_atom": 88}, {"atoms": "Si2–O8", "group": "OH", "length_ang": 1.719, "bond_order": 0.63, "charge": -0.95, "hydrogen_bonds_accepted": 0, "angle_from_the_leaving_atom": 177}], "other_changing_bonds": [{"atoms": "N1–H17", "length_ang": 1.343, "bond_order": 0.39}, {"atoms": "N5–H17", "length_ang": 1.274, "bond_order": 0.44}]}, {"point": "intermediate 6", "what": "an adduct", "molecules": "Si₂H₁₁N₃OF₂", "free_energy_at_25_C_kJ_per_mol": {"ωB97M-V": -40.7, "PBE0-D3(BJ)": -30.3, "r²SCAN-D4": -44.0, "LC-ωPBE-D3(BJ)": -37.4, "CCSD(T)": -35.3, "ωB97M-V in C-PCM": -35.7}, "energy_without_thermal_terms_by_ωB97M-V_kJ_per_mol": -114.6, "centre": "Si2", "centre's_charge": 1.84, "centre's_neighbours": [{"atoms": "Si2–N5", "group": "NH₂(Si), which leaves", "length_ang": 2.021, "bond_order": 0.39, "charge": -0.93, "hydrogen_bonds_accepted": 0}, {"atoms": "Si2–N1", "group": "NH₂", "length_ang": 1.777, "bond_order": 0.69, "charge": -1.08, "hydrogen_bonds_accepted": 0, "angle_from_the_leaving_atom": 95}, {"atoms": "Si2–N3", "group": "NH₃", "length_ang": 1.961, "bond_order": 0.43, "charge": -0.75, "hydrogen_bonds_accepted": 0, "angle_from_the_leaving_atom": 171}, {"atoms": "Si2–F4", "group": "F", "length_ang": 1.726, "bond_order": 0.47, "charge": -0.64, "hydrogen_bonds_accepted": 0, "angle_from_the_leaving_atom": 88}, {"atoms": "Si2–F7", "group": "F", "length_ang": 1.733, "bond_order": 0.48, "charge": -0.66, "hydrogen_bonds_accepted": 0, "angle_from_the_leaving_atom": 85}, {"atoms": "Si2–O8", "group": "OH", "length_ang": 1.733, "bond_order": 0.61, "charge": -0.96, "hydrogen_bonds_accepted": 0, "angle_from_the_leaving_atom": 91}]}, {"point": "saddle 8", "what": "Between the two ends of its descents, Si2–N5 breaks.", "unstable_mode_per_cm": "91i", "that_mode_mostly_changes": ["Si2–N5"], "free_energy_at_25_C_kJ_per_mol": {"ωB97M-V": -34.4, "PBE0-D3(BJ)": -23.3, "r²SCAN-D4": -37.7, "LC-ωPBE-D3(BJ)": -27.8, "CCSD(T)": -27.4, "ωB97M-V in C-PCM": -29.7}, "energy_without_thermal_terms_by_ωB97M-V_kJ_per_mol": -99.3, "centre": "Si2", "centre's_charge": 1.87, "centre's_neighbours": [{"atoms": "Si2–N5", "group": "NH₂(Si), which leaves", "length_ang": 2.592, "bond_order": 0.15, "charge": -0.99, "hydrogen_bonds_accepted": 0}, {"atoms": "Si2–N1", "group": "NH₂", "length_ang": 1.747, "bond_order": 0.77, "charge": -1.05, "hydrogen_bonds_accepted": 0, "angle_from_the_leaving_atom": 86}, {"atoms": "Si2–N3", "group": "NH₃", "length_ang": 1.945, "bond_order": 0.46, "charge": -0.75, "hydrogen_bonds_accepted": 0, "angle_from_the_leaving_atom": 80}, {"atoms": "Si2–F4", "group": "F", "length_ang": 1.695, "bond_order": 0.5, "charge": -0.64, "hydrogen_bonds_accepted": 0, "angle_from_the_leaving_atom": 81}, {"atoms": "Si2–F7", "group": "F", "length_ang": 1.693, "bond_order": 0.51, "charge": -0.65, "hydrogen_bonds_accepted": 0, "angle_from_the_leaving_atom": 78}, {"atoms": "Si2–O8", "group": "OH", "length_ang": 1.695, "bond_order": 0.66, "charge": -0.95, "hydrogen_bonds_accepted": 0, "angle_from_the_leaving_atom": 169}]}, "the products' complex"]}, "ways_into_side_wells": [{"from": "intermediate 5", "to": "intermediate 1", "point": "saddle 9", "what": "Between the two ends of its descents, Si2–O8 breaks and H9 moves from N1 to O8.", "unstable_mode_per_cm": "184i", "that_mode_mostly_changes": ["Si2–O8"], "free_energy_at_25_C_kJ_per_mol": {"ωB97M-V": 31.0, "PBE0-D3(BJ)": 34.2, "r²SCAN-D4": 21.2, "LC-ωPBE-D3(BJ)": 33.3, "CCSD(T)": 36.5, "ωB97M-V in C-PCM": 41.1}, "energy_without_thermal_terms_by_ωB97M-V_kJ_per_mol": -35.3, "centre": "Si2", "centre's_charge": 1.9, "centre's_neighbours": [{"atoms": "Si2–N5", "group": "NH(Si), which leaves", "length_ang": 1.715, "bond_order": 0.77, "charge": -1.2, "hydrogen_bonds_accepted": 0}, {"atoms": "Si2–N1", "group": "NH₃", "length_ang": 1.87, "bond_order": 0.52, "charge": -0.79, "hydrogen_bonds_accepted": 0, "angle_from_the_leaving_atom": 111}, {"atoms": "Si2–N3", "group": "NH₃", "length_ang": 1.872, "bond_order": 0.52, "charge": -0.78, "hydrogen_bonds_accepted": 0, "angle_from_the_leaving_atom": 111}, {"atoms": "Si2–F4", "group": "F", "length_ang": 1.675, "bond_order": 0.53, "charge": -0.63, "hydrogen_bonds_accepted": 0, "angle_from_the_leaving_atom": 98}, {"atoms": "Si2–F7", "group": "F", "length_ang": 1.684, "bond_order": 0.51, "charge": -0.63, "hydrogen_bonds_accepted": 0, "angle_from_the_leaving_atom": 96}, {"atoms": "Si2–O8", "group": "OH", "length_ang": 2.669, "bond_order": 0.12, "charge": -1.11, "hydrogen_bonds_accepted": 2, "angle_from_the_leaving_atom": 177}]}], "net_reaction": {"about": "That bond's reaction with the neutral reagent, between separate molecules in the continuum with no explicit water, each at 1 mol/L but for water, which is pure. Against eight measured equilibria, ωB97M-V's net reactions are 28 kJ/mol (109%) too favourable for the four in which HF replaces a borate's OH, and 6 (47%) off on average for the rest. Against the NBS tables (Wagman et al., J. Phys. Chem. Ref. Data 11, Suppl. 2, 1982), ωB97M-V in SMD hydrates a lone HF 14 kJ/mol (43%) too weakly, and a water 4 kJ/mol (16%) too strongly, which by itself makes the side with HF too high.", "smiles": "F + N[Si](N)(F)N[SiH3] >> N[SiH3] + N[Si](N)(F)F", "free_energy_at_25_C_kJ_per_mol": {"ωB97M-V": -77.1, "PBE0-D3(BJ)": -72.6, "r²SCAN-D4": -81.5, "LC-ωPBE-D3(BJ)": -72.2, "CCSD(T)": -76.4, "ωB97M-V in C-PCM": -78.3}, "energy_without_thermal_terms_by_ωB97M-V_kJ_per_mol": -70.9}, "other_saddles_or_held_points": {"about": "These are the structures' own B3LYP-D4 energies, with no thermal terms, above the reactants' complex. None is on the paths above.", "list": [{"between": ["intermediate 3", "an adduct"], "is_a_saddle": true, "energy_kJ_per_mol": -22.2, "changing_bonds_ang": ["N–H 1.20", "F–H 1.25"]}, {"between": ["intermediate 5", "intermediate 3"], "is_a_saddle": true, "energy_kJ_per_mol": 8.4, "changing_bonds_ang": ["Si–F 2.66", "F–H 1.58"]}, {"between": ["intermediate 6", "an adduct"], "is_a_saddle": true, "energy_kJ_per_mol": 19.0, "changing_bonds_ang": ["Si–F 2.63"]}]}, "starts_in_the_search": 11434, "series": ["Si–NHSiH₃, with NH₂ or F on the centre, in which what changes is the number of F groups on the centre", "Si(NH₂)₂F–NHSiH₃ with each etchant"], "structures_ang": {"the separate cluster": ["N 1.978 -0.869 -0.623", "Si 0.960 0.347 0.002", "N 0.680 -0.005 1.632", "F 1.819 1.703 -0.305", "N -0.572 0.676 -0.695", "Si -2.114 -0.007 -0.296", "H 1.685 -1.843 -0.571", "H 2.507 -0.700 -1.476", "H 1.382 -0.459 2.212", "H -0.009 0.494 2.191", "H -0.570 1.290 -1.511", "H -3.070 0.368 -1.366", "H -2.635 0.493 1.004", "H -2.042 -1.488 -0.196"], "the reactants' complex": ["N -1.191 -1.256 0.961", "Si -0.732 -0.558 -0.638", "N -0.468 -1.650 -1.885", "F -2.113 0.204 -0.986", "N 0.600 0.429 -0.369", "Si 1.892 0.859 -1.457", "F -1.576 0.539 2.652", "O 0.639 1.818 2.252", "H -2.043 -1.828 0.911", "H -1.381 -0.458 1.737", "H 0.390 -2.193 -1.956", "H 0.646 0.916 0.543", "H 0.440 2.756 2.113", "H 2.771 1.804 -0.729", "H 1.382 1.507 -2.692", "H 2.675 -0.335 -1.862", "H -0.457 -1.868 1.340", "H -0.239 1.392 2.465", "H -1.234 -2.077 -2.400"], "saddle 1": ["N 1.309 1.085 -1.345", "Si 0.222 -0.174 -1.570", "N 1.012 -1.673 -0.913", "F 0.146 -0.468 -3.155", "N -1.370 -0.107 -1.011", "Si -2.041 0.562 0.454", "F 0.769 -0.264 1.162", "O 0.486 0.806 3.480", "H 1.366 1.850 -2.015", "H 1.544 1.373 -0.397", "H 0.446 -2.527 -0.996", "H 1.947 -1.871 -1.288", "H -2.050 -0.590 -1.603", "H -1.288 1.769 0.854", "H -3.439 0.948 0.130", "H -2.098 -0.402 1.579", "H 1.085 -1.402 0.114", "H 1.334 0.703 3.936", "H 0.619 0.381 2.583"], "intermediate 1": ["N -1.069 1.635 0.902", "Si -1.004 -0.042 -0.178", "N -0.525 0.901 -1.549", "F -2.614 -0.174 0.161", "N 0.102 -0.727 0.954", "Si 0.832 -2.293 0.857", "F -1.036 -1.481 -1.087", "O 2.338 1.069 -1.397", "H -1.359 1.455 1.869", "H -0.166 2.118 0.951", "H -0.638 0.477 -2.468", "H -0.734 1.897 -1.599", "H 0.414 -0.165 1.744", "H 1.627 -2.490 -0.383", "H -0.149 -3.406 0.942", "H 1.755 -2.408 2.017", "H -1.742 2.310 0.525", "H 2.619 0.338 -0.827", "H 1.351 0.986 -1.434"], "saddle 2": ["N -1.392 -1.302 -0.603", "Si 0.114 -0.330 -0.925", "N 0.791 0.153 -2.400", "F 1.020 -1.770 -0.888", "N 0.774 0.093 0.752", "Si 0.930 1.821 1.236", "F -0.839 1.092 -0.824", "O -1.158 -1.210 1.922", "H -2.256 -0.871 -0.941", "H -1.358 -2.267 -0.941", "H 1.471 -0.405 -2.906", "H 0.542 1.019 -2.867", "H 1.644 -0.422 0.932", "H 1.443 2.610 0.099", "H -0.389 2.294 1.695", "H 1.902 1.844 2.352", "H -1.434 -1.325 0.575", "H -1.813 -0.619 2.323", "H 0.008 -0.404 1.409"], "intermediate 2": ["N 0.246 1.694 -0.812", "Si -0.853 0.674 0.063", "N -1.338 0.780 1.695", "F -2.218 1.486 -0.510", "N 0.771 -0.438 0.663", "Si 0.488 -2.187 1.000", "F -1.268 -0.693 -0.774", "O 0.967 0.351 -3.225", "H 1.187 1.843 -0.451", "H 0.682 0.808 -2.392", "H -2.163 1.311 1.957", "H -0.795 0.487 2.500", "H 1.210 0.023 1.470", "H -0.802 -2.330 1.699", "H 1.592 -2.666 1.862", "H 0.504 -2.893 -0.295", "H -0.136 2.585 -1.126", "H 0.452 -0.469 -3.238", "H 1.473 -0.367 -0.084"], "saddle 3": ["N 1.436 -0.982 -0.218", "Si 1.333 0.356 -1.267", "N 0.635 1.804 -0.766", "F 2.891 0.683 -1.557", "N -1.638 -0.497 -0.848", "Si -2.230 -0.319 0.769", "F 0.740 -0.009 -2.721", "O 1.699 0.053 2.473", "H 0.591 -1.528 -0.063", "H 2.234 -1.607 -0.343", "H -0.375 1.922 -0.782", "H 1.046 2.304 0.021", "H -1.625 -1.437 -1.246", "H -3.668 -0.658 0.968", "H -2.037 1.095 1.171", "H -1.431 -1.213 1.644", "H -2.000 0.147 -1.553", "H 0.784 0.188 2.761", "H 1.615 -0.303 1.557"], "the products' complex": ["N -0.534 -1.015 -2.649", "Si 0.716 -0.464 -1.203", "N 0.854 1.068 -1.944", "F 1.660 -1.716 -1.730", "N -0.126 -0.421 2.597", "Si -0.697 1.208 2.835", "F 1.854 -0.074 -0.008", "O -0.467 -0.930 -0.143", "H -0.120 -0.950 -3.584", "H -0.827 -1.988 -2.524", "H 1.426 1.804 -1.541", "H 0.324 1.383 -2.750", "H -0.642 -1.152 3.092", "H 0.080 2.095 1.937", "H -0.563 1.717 4.228", "H -2.133 1.234 2.465", "H -1.392 -0.454 -2.662", "H 0.872 -0.573 2.759", "H -0.287 -0.772 0.823"], "saddle 4": ["N 1.598 0.667 -0.309", "Si -0.043 0.687 0.475", "N 0.085 0.562 2.144", "F -0.436 2.245 0.230", "N -1.137 -0.161 -0.498", "Si -2.290 0.424 -1.662", "F 2.577 -1.644 -0.692", "O 0.570 -2.009 0.830", "H 2.285 1.200 0.239", "H 1.560 1.115 -1.234", "H 0.173 -0.319 2.640", "H -0.236 1.325 2.738", "H -1.116 -1.173 -0.362", "H -1.660 1.428 -2.555", "H -3.468 1.064 -1.023", "H -2.747 -0.741 -2.454", "H 2.035 -0.329 -0.479", "H 0.855 -2.311 1.705", "H 1.395 -2.030 0.263"], "intermediate 3": ["N -0.301 -1.333 1.403", "Si 0.375 -0.136 -0.033", "N -0.434 -1.194 -1.222", "F 1.010 0.841 -1.290", "N -0.436 1.210 0.678", "Si -0.447 2.838 0.088", "F 0.953 -3.137 -1.848", "O 1.892 -0.639 0.463", "H -1.323 -1.353 1.482", "H 0.003 -2.302 1.266", "H -0.613 -0.714 -2.108", "H -1.325 -1.595 -0.919", "H -0.973 1.066 1.531", "H 0.902 3.459 0.058", "H -1.027 2.960 -1.274", "H -1.294 3.626 1.022", "H 0.057 -1.049 2.321", "H 0.359 -2.290 -1.569", "H 2.620 -0.258 -0.049"], "saddle 5": ["N -1.148 -0.680 1.450", "Si -0.460 0.517 0.032", "N -1.310 -0.565 -1.159", "F 0.072 1.539 -1.228", "N 1.156 0.134 0.469", "Si 2.602 0.730 -0.281", "F -0.396 -2.837 -1.096", "O -1.400 1.695 0.742", "H -2.172 -0.703 1.482", "H -0.835 -1.652 1.347", "H -1.238 -0.209 -2.117", "H -2.312 -0.667 -0.966", "H 1.319 -0.506 1.245", "H 2.709 0.355 -1.713", "H 2.738 2.206 -0.187", "H 3.742 0.114 0.447", "H -0.843 -0.369 2.378", "H -0.865 -1.658 -1.148", "H -1.360 2.558 0.305"], "intermediate 4": ["N 0.777 1.606 0.917", "Si 0.597 -0.230 0.236", "N 0.669 -2.076 -0.401", "F 2.171 -0.078 -0.228", "N -0.624 0.204 -0.896", "Si -1.489 1.667 -1.251", "F -0.686 -2.986 1.768", "O 0.300 -0.715 1.773", "H 1.071 2.302 0.224", "H 1.505 1.611 1.640", "H 1.603 -2.470 -0.250", "H 0.459 -2.217 -1.394", "H -0.959 -0.568 -1.473", "H -2.462 1.360 -2.324", "H -2.210 2.187 -0.060", "H -0.574 2.748 -1.704", "H -0.065 1.966 1.380", "H 0.021 -2.654 0.176", "H -0.103 -1.656 1.867"], "saddle 6": ["N -1.218 -1.385 0.902", "Si -0.217 0.135 0.381", "N -0.698 1.934 0.044", "F -0.320 0.574 2.018", "N 1.472 -0.141 0.342", "Si 2.447 -0.646 -0.995", "F -2.901 0.493 0.149", "O -0.509 -0.243 -1.255", "H -1.075 -2.195 0.291", "H -2.192 -1.041 0.770", "H -0.373 2.278 -0.864", "H -1.737 1.865 0.017", "H -1.443 -0.161 -1.503", "H 3.845 -0.740 -0.501", "H 2.052 -1.975 -1.529", "H 2.418 0.315 -2.128", "H -1.096 -1.677 1.875", "H 1.972 0.008 1.217", "H -0.425 2.602 0.770"], "intermediate 5": ["N -1.594 -1.170 -0.875", "Si 0.219 -0.694 -0.275", "N 2.112 -0.432 0.198", "F 0.725 -0.844 -1.911", "N -0.070 1.056 -0.480", "Si -0.634 2.191 0.665", "F 0.506 -2.395 -0.097", "O -0.279 -0.598 1.382", "H -1.770 -2.179 -0.853", "H -2.302 -0.727 -0.285", "H 2.595 -1.309 0.412", "H 2.204 0.170 1.020", "H 0.124 1.429 -1.406", "H -1.997 1.906 1.201", "H 0.246 2.359 1.858", "H -0.708 3.523 -0.003", "H -1.767 -0.857 -1.835", "H 2.631 0.019 -0.561", "H -0.243 -1.446 1.843"], "saddle 7": ["N 0.559 -0.697 -1.886", "Si -0.411 0.370 -0.690", "N -1.097 1.399 0.829", "F -1.303 -0.971 -0.146", "N 1.074 -0.282 0.434", "Si 0.894 -1.432 1.734", "F 0.548 1.726 -1.078", "O -1.722 0.864 -1.687", "H 0.992 -0.221 -2.678", "H 0.098 -1.543 -2.223", "H -1.626 2.216 0.512", "H -1.735 0.845 1.409", "H 1.777 0.439 0.615", "H -0.184 -1.053 2.683", "H 2.169 -1.506 2.495", "H 0.593 -2.775 1.183", "H 1.243 -0.765 -0.733", "H -0.358 1.745 1.447", "H -1.512 1.642 -2.221"], "intermediate 6": ["N 1.625 -0.207 0.680", "Si -0.092 0.236 0.570", "N 0.086 1.710 1.850", "F 0.265 1.363 -0.686", "N -0.519 -1.121 -0.865", "Si -0.197 -0.659 -2.568", "F -1.753 0.705 0.408", "O -0.513 -0.889 1.819", "H 2.196 -0.047 -0.146", "H 1.835 -1.130 1.054", "H -0.816 2.073 2.170", "H 0.600 2.498 1.447", "H 0.006 -1.969 -0.623", "H -1.100 0.446 -2.940", "H -0.496 -1.840 -3.414", "H 1.231 -0.315 -2.706", "H -1.507 -1.381 -0.754", "H 0.606 1.408 2.678", "H -1.457 -0.882 2.026"], "saddle 8": ["N -1.423 -0.307 1.541", "Si -0.999 -0.618 -0.125", "N -0.105 -0.809 -1.841", "F -1.076 1.028 -0.525", "N 1.406 0.069 0.554", "Si 1.679 1.796 0.536", "F -0.308 -2.119 0.244", "O -2.437 -1.148 -0.850", "H -1.406 0.655 1.870", "H 1.338 -0.336 1.489", "H 0.866 -0.489 -1.836", "H -0.092 -1.786 -2.147", "H -3.176 -1.156 -0.226", "H 0.643 2.446 1.368", "H 1.613 2.265 -0.868", "H 3.012 2.181 1.079", "H -1.052 -0.925 2.258", "H -0.588 -0.270 -2.566", "H 2.106 -0.478 0.045"], "saddle 9": ["N 1.323 -0.510 1.350", "Si 0.105 -0.314 -0.056", "N -1.490 -1.096 -0.645", "F 0.927 -1.535 -0.857", "N 0.551 0.993 -1.073", "Si 0.108 2.657 -0.927", "F -0.838 0.592 1.005", "O -0.646 -2.270 1.598", "H 0.845 -1.290 1.867", "H 2.259 -0.812 1.066", "H -2.292 -0.460 -0.671", "H -1.624 -1.802 0.117", "H -0.324 -3.156 1.377", "H -1.361 2.866 -1.008", "H 0.566 3.259 0.353", "H 0.749 3.389 -2.048", "H 1.408 0.308 1.960", "H 1.154 0.763 -1.862", "H -1.421 -1.579 -1.546"]}, "run_times": ["search by a learned potential (OrbMol-v2) plus a model of solvation, 3 runs (5 to 19 atoms): 31 to 1,723 s each on 16 vCPUs (AMD EPYC, Intel Xeon).", "convergence of saddles, with the descents to their ends, by B3LYP-D4 in C-PCM water, in PySCF, 12 runs (19 atoms): 170 to 433 s each on 8 vCPUs (AMD EPYC, Intel Xeon).", "relaxation of the lowest candidates by B3LYP-D4 in C-PCM water, in PySCF, 9 runs (19 atoms): 32 to 241 s each on 8 vCPUs (AMD EPYC, Intel Xeon).", "vibrations by B3LYP-D4 in C-PCM water, in PySCF, 18 runs (14 to 19 atoms): 147 to 353 s each on 16 vCPUs (AMD EPYC, Intel Xeon).", "def2-TZVPD single points in PySCF, in four functionals in SMD water, and in ωB97M-V also in C-PCM and a vacuum, 23 runs (2 to 19 atoms): 11 to 428 s each on 4 vCPUs (AMD EPYC, Intel Xeon).", "relaxation of the lowest candidates by B3LYP-D4 in C-PCM water, in PySCF, 5 runs (2 to 14 atoms): 12 to 169 s each on 4 vCPUs (AMD EPYC, Intel Xeon).", "search by a learned potential (OrbMol-v2) plus a model of solvation, 4 runs (2 to 9 atoms): 11 to 243 s each on 4 vCPUs (AMD EPYC).", "vibrations by B3LYP-D4 in C-PCM water, in PySCF, 4 runs (2 to 9 atoms): 7 to 103 s each on 4 vCPUs (AMD EPYC)."]}